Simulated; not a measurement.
{"formula": "Ce4Mn4O11", "space_group": "Pm", "property": "effective masses", "method": {"name": "r²SCAN+U without spin–orbit coupling or phonons, as the bare bands' conductivity masses, averaged over each edge's carriers at 300 K", "program": "The DFT code and BoltzTraP2 26.3.1"}, "notes": ["A carrier's mass is the harmonic mean over directions.", "The distance to the next band is the least at one k-point, among the states within 0.1 eV of the edge.", "A density-of-states mass is that of one band with both spins which would hold as many carriers.", "The moments are held in their order, which a real crystal may have lost at 300 K. Another order, even of nearly the same energy, can halve or double a heavy mass.", "Values are capped at 50 mₑ. A heavier mass is only rough, and the interpolation's noise can make it far too light.", "These masses can depend strongly on the U, and with the same U two codes differed by a quarter in one of our tests. Real carriers in such a crystal may hop as small polarons, which are left out.", "Coordinates of k are in the reciprocal axes of the conventional cell.", "The remaining notes are on the crystal's structure and ground state.", "In our tests on oxides, the gap in r²SCAN with a U missed measured ones by 0.5 eV on average, and was about as often too wide as too narrow.", "r²SCAN+U can choose the wrong magnetic order, or give one to a crystal that really has none."], "caution": "Some of these results are doubtful; see the notes after them.", "values": {"electron_mass_mₑ": 0.97, "electron_masses_by_direction_mₑ": {"at 13° from the normal to the ab plane": 0.47, "at 13° from a": 1.0, "along b": "over 50"}, "electron_density_of_states_mass_mₑ": 1.3, "effective_density_of_conduction_states_at_300_K_per_cm3": 3.9e+19, "conduction_bottom_at": "zone-boundary point k = (0, 0.5, 0.5)", "distance_to_the_next_conduction_band_of_its_spin_eV": 0.34, "distance_to_the_conduction_bottom_of_the_other_spin_eV": 0.05, "hole_mass_mₑ": "over 50", "hole_masses_by_direction_mₑ": {"normal to the ab plane": "over 50", "along a": "over 50", "along b": "over 50"}, "hole_density_of_states_mass_mₑ": 22, "effective_density_of_valence_states_at_300_K_per_cm3": 2.5e+21, "valence_top_at": "zone-boundary point k = (0.5, 0.5, −0.5)", "distance_to_the_next_valence_band_of_its_spin_eV": 0.13, "distance_to_the_valence_top_of_the_other_spin_eV": 0.63}, "structure": {"cell": {"a": 5.525, "b": 7.918, "c": 5.708, "beta": 90.32}, "sites": [["Ce", "1a", 0, 0, 0], ["Ce", "1a", 0.4735, 0, 0.5038], ["Ce", "1b", 0.4936, 0.5, 0.5893], ["Ce", "1b", 0.9559, 0.5, 0.1062], ["Mn", "2c", 0.484, 0.2421, 0.045], ["Mn", "2c", 0.9804, 0.2513, 0.5481], ["O", "1a", 0.5912, 0, 0.0883], ["O", "1a", 0.8834, 0, 0.5807], ["O", "1b", 0.0795, 0.5, 0.5175], ["O", "2c", 0.1965, 0.2095, 0.2346], ["O", "2c", 0.2902, 0.2075, 0.7657], ["O", "2c", 0.6691, 0.3136, 0.3201], ["O", "2c", 0.7497, 0.313, 0.851]], "relaxed_in": "r²SCAN+U (U = 1 eV on Ce and 1.7 eV on Mn)", "starting_structure": "a calculated one from the Open Quantum Materials Database"}, "ground_state": {"method": "r²SCAN+U", "program": "dft", "energy_above_hull_meV_per_atom": 93, "magnetic_order": "ferrimagnetic", "kind_of_order_is_decided_in_this_method": false}, "notes_on_the_results": {"notes": ["Electrons, whose edge lies at the zone-boundary point k = (0, 0.5, 0.5): 0.47 mₑ at 13° from the normal to the ab plane, 1.02 at 13° from a and 180 along b, with a harmonic mean of 0.97. Their density-of-states mass, that of one band with both spins which would hold as many carriers as all their valleys do, is 1.35 mₑ. At the edge's own wavevector, the next band of its spin lies 0.43 eV higher. Among the states within 0.1 eV of the edge, that vertical distance falls to about 0.34 eV. The other spin's edge lies about 0.05 eV higher.", "The valence band comes within 0.02 eV of its top at the zone-boundary point k = (0, 0.5, 0.5) too.", "Holes, whose edge lies at the zone-boundary point k = (0.5, 0.5, −0.5): 120 mₑ normal to the ab plane, 810 along a and 1100 along b, with a harmonic mean of 290. Their band comes within 0.02 eV of that edge at the zone-boundary point k = (0, 0.5, 0.5), where the gap counts as direct. Their density-of-states mass, that of one band with both spins which would hold as many carriers as all their valleys do, is 21.6 mₑ. At the edge's own wavevector, the next band of its spin lies 0.15 eV lower. Among the states within 0.1 eV of the edge, that vertical distance falls to about 0.13 eV. The other spin's edge lies about 0.63 eV lower.", "The gap of these bands, 0.34 eV, is well under HSE06's, 1.83, but HSE06 can overstate the gaps of such compounds, so either may be the nearer.", "The real crystal may be a metal, without these band edges.", "The conduction band may be cerium's 4f, which r²SCAN misplaces.", "The remaining notes are on the crystal's structure and ground state.", "One compound that might be among its lowest competing phases, Ce₁₆O₂₇ (from the Materials Project, space group P1, with 86 atoms in its primitive cell), went uncalculated, so the energy above the hull may be too low.", "The magnetic order is undecided, since the lowest states are too close to rank with confidence.", "An order of the f orbitals shifts atoms by up to 0.02 Å, which is averaged out in the structure that is given."], "on_the_method": {"known_error": "We have no test on magnets or on bands as narrow as its holes', whose masses depend strongly on the functional and the U, and whose real carriers often hop as small polarons."}}, "run_times": {"this_property": ["r²SCAN+U single point with band energies, 5 runs (19 atoms, 150 k-points, spin-polarised): from 5.7 min (bands at 307 k-points) to 6.4 min (bands at 320 k-points) on 16 vCPUs (Intel Xeon), summing to 30 min.", "BoltzTraP2, band interpolation and Boltzmann transport (19 atoms, 7 bands, 642 irreducible k-points): 12 s on 4 vCPUs (AMD EPYC).", "Together these used 8.0 vCPU-hours."]}}